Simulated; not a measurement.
{"subject": "Segregation of Ru in place of Mo to the (211) twin boundary of MoSi2 (C11b)", "series": ["Guests in place of Mo at the (211) twin boundary of MoSi2 (C11b), in which the guest changes", "Ru in place of Mo at the grain boundaries of MoSi2 (C11b), in which the boundary changes"], "method": "Plane-wave PAW r²SCAN, at a cutoff of 450 eV, with no spin–orbit coupling, zero-point energy or entropy. The periodic cell has 162 sites and one guest for every 0.85 nm² of the boundary, 8.4 Å from its images. Its size is fixed, and its second boundary, whose atoms are held, is 12.9 Å away. The learned potential PET-MAD proposed forms at the boundary from 29 starts. r²SCAN relaxed 3 of those forms, mostly the likeliest to be lowest. The perfect crystal, in a cell of 81 sites, was searched likewise. Throughout, the perfect crystal included, the guest replaces one Mo atom. It may prefer another sort of site, which isn't compared here. A guest beside a vacancy wasn't tried, and a large one may lie lower there. Relaxations ran to 0.015 eV/Å, looser than the program's default, on 4 k-points with a Gaussian smearing of 0.25 eV. Each energy is a single point on 27 k-points, at a smearing of 0.15 eV, with a search for lower electronic states, extrapolated to no smearing. In those the program solves a few k-points and interpolates to the rest, which isn't its default, and the search's trials take a coarser mesh. The other cells' meshes are about as dense. The other methods are such single points on r²SCAN's lowest structures, scaled to their own volume of MoSi2: PBEsol (360 eV, lengths × 0.9978) and RPBE (360 eV, lengths × 1.0101). Neighbours are an element's atoms up to 1.25 times as far as its nearest. A segregation energy is a form's energy less that of the guest's lowest form in the perfect crystal, so a negative one means that the boundary binds it. The perfect crystal's lowest form was also relaxed in r²SCAN in a cell of 432 sites. That changes its lowest energy by -0.11 eV in r²SCAN, -0.09 eV in PBEsol and -0.08 eV in RPBE, and the segregation energies count from there. Whether the guest would dissolve or precipitate isn't tested.", "known_errors": "In our tests on 6 cases in conducting compounds, twice the area moved the lowest segregation energy by 0.03 eV on average (3% of the mean size, and at most 0.05 eV), and the change in the work of separation by 0.02 eV on average (2% of the mean size, and at most 0.03 eV). Harder searches on other potentials found a form over 0.05 eV lower, in the bulk or at the boundary, in 1 of 20 random cases, and on the faces in 1 of 20. The wider cells were of NiAl, RuAl and TiN, the searches were in those, ZrN and TaN, and neither had a silicide or an antisite. In MoSi2 and WSi2 a defect's energy can converge slowly with the cell's size. So a weak binding's sign may differ at a lower coverage. ", "lab_check": "Too few measurements could be compared to pass or fail our segregation energies in conducting compounds. Against the only one, a loosely measured free energy in NiAl, r²SCAN bound the guest too strongly, by 438% of the measured size.", "clean_boundary": {"method": "r²SCAN", "crystal": "C11b", "disorientation_deg": 42.11, "energy_J_m2": 1.551, "excess_volume_A": 0.22, "work_of_separation_J_m2": 3.24, "roomiest_hole_radius_A": 2.23, "roomiest_hole_radius_in_the_bulk_A": 1.73, "repeat_in_coincidence_cells": 1, "found_by": "A search of 886 trials on interatomic potentials, ranked by the learned PET-MAD, varied the grains' slide, the boundary's number of atoms and its repeat, at the crystal's composition. r²SCAN relaxed the lowest candidates, and this is the lowest of those that ended soundly, or the simplest that ties with it."}, "in_the_perfect_crystal": [{"form": "in place of Mo", "r²SCAN": {"site_without_the_guest": {"neighbours": "10 Si at a mean 2.60 Å and 4 Mo at a mean 3.20 Å", "Voronoi_volume_A3": 13.3}, "guest_to_neighbours_A": {"Si": [2.62, 2.62, 2.62, 2.62, 2.62, 2.62, 2.62, 2.62, 2.63, 2.63], "Mo": [3.18, 3.18, 3.18, 3.18]}, "guest_Voronoi_volume_A3": 13.5, "largest_move_of_the_host_A": 0.02, "guest_Bader_charge_e": -0.7}}], "at_the_boundary": [{"form": "in place of Mo, 1.6 Å from the plane", "such_places_per_nm2": 7.03, "r²SCAN": {"site_without_the_guest": {"neighbours": "9 Si at a mean 2.59 Å and 4 Mo at a mean 3.20 Å", "Voronoi_volume_A3": 14.0}, "guest_to_neighbours_A": {"Si": [2.48, 2.49, 2.54, 2.56, 2.57, 2.58, 2.59, 2.65, 2.66], "Mo": [3.07, 3.07, 3.2, 3.59]}, "guest_Voronoi_volume_A3": 13.7, "largest_move_of_the_host_A": 0.11, "guest_Bader_charge_e": -0.76, "segregation_energy_eV": -0.55}}, {"form": "in place of Mo, 2.9 Å from the plane (the tightest site)", "such_places_per_nm2": 7.03, "r²SCAN": {"site_without_the_guest": {"neighbours": "9 Si at a mean 2.59 Å and 4 Mo at a mean 3.21 Å", "Voronoi_volume_A3": 13.7}, "guest_to_neighbours_A": {"Si": [2.48, 2.54, 2.58, 2.6, 2.6, 2.61, 2.62, 2.63, 2.65], "Mo": [3.12, 3.13, 3.19, 3.26]}, "guest_Voronoi_volume_A3": 13.8, "largest_move_of_the_host_A": 0.16, "guest_Bader_charge_e": -0.73, "segregation_energy_eV": -0.27}}, {"form": "in place of Mo, on the plane (the roomiest site)", "such_places_per_nm2": 3.51, "r²SCAN": {"site_without_the_guest": {"neighbours": "10 Si at a mean 2.65 Å and 4 Mo at a mean 3.29 Å", "Voronoi_volume_A3": 14.4}, "guest_to_neighbours_A": {"Si": [2.41, 2.43, 2.63, 2.63, 2.71, 2.74, 2.74, 2.74, 2.74, 2.9], "Mo": [3.24, 3.24, 3.3, 3.3]}, "guest_Voronoi_volume_A3": 14.5, "largest_move_of_the_host_A": 0.09, "guest_Bader_charge_e": -0.65, "segregation_energy_eV": -0.17}}], "lowest_form": {"segregation_energy_eV": {"r²SCAN": -0.55, "PBEsol": -0.54, "RPBE": -0.53}, "agreement": "The methods agree on the sign. In r²SCAN, PBEsol and RPBE the boundary binds the guest. They span 0.02 eV, or 4% of the largest."}, "cohesion": {"method": "The cell is parted at the weakest cut that was found for the clean boundary (others may be as weak) by 13 Å of vacuum, with a dipole correction, and relaxed. The change in the work of separation is the guest's energy on the faces less that in its lowest form at the boundary (Rice and Wang's measure), so a positive one strengthens it and a negative one embrittles it. This is ideal brittle parting, with no plasticity, and it matters only as far as the guest gathers there. r²SCAN relaxed 2 of the potential's forms on the faces.", "lab_check": "Too few measurements could be compared to pass or fail our changes to cohesion in conducting compounds. r²SCAN had the right sign for 0 of 2 guests that mechanical tests find to strengthen NiAl's boundaries, or for 2 of 2 with the guest left where the cut finds it. No other compound was checked.", "with_the_guest_in_its_lowest_form_on_or_just_under_either_face": {"form": "in place of Mo, 0.7 Å beneath the outermost plane of a face that ends in Mo and Si, though open to the vacuum", "r²SCAN": {"site_without_the_guest": {"neighbours": "7 Si at a mean 2.55 Å and 2 Mo at a mean 3.15 Å"}, "guest_to_neighbours_A": {"Si": [2.39, 2.41, 2.47, 2.48, 2.48, 2.53, 2.63], "Mo": [2.96, 3.13]}, "largest_move_of_the_host_A": 0.11, "guest_Bader_charge_e": -0.95, "change_in_work_function_eV": -0.05, "segregation_energy_eV": -1.64}, "change_in_work_of_separation_eV_per_guest": {"r²SCAN": -1.1, "PBEsol": -1.04, "RPBE": -0.98}, "at_this_coverage": {"r²SCAN": {"J_m2": -0.21, "percent_of_the_clean_work": -6.4}}, "agreement": "The methods agree on the sign. In r²SCAN, PBEsol and RPBE it lowers the work of separation of the boundary. They span 0.12 eV, or 11% of the largest."}, "with_the_guest_left_where_that_cut_finds_it": "the same form"}, "structure": {"about": "The lowest form at the boundary, relaxed in r²SCAN, in Å, from the guest outwards. The boundary is normal to z.", "cell": [[9.307, 3.974, 0.0], [-2.864, 7.948, 0.0], [0.0, 0.0, 25.791]], "atoms": "Ru 0.00 0.00 0.00; Si 0.65 0.92 -2.21; Si 0.67 -1.62 -1.77; Si -1.11 1.64 1.59; Si 2.08 1.42 0.47; Si 1.72 -0.96 1.65; Si -0.05 -2.54 0.46; Si -2.22 -1.31 -0.29; Si -2.27 1.18 -0.72; Si -0.08 2.64 -0.34; Mo 2.78 -0.21 -1.27; Mo -1.51 -0.46 -2.63; Mo -0.14 0.03 3.20; Mo -3.14 0.27 1.71; Si 2.03 1.44 2.89; Si -0.14 -2.54 2.87; Si 2.74 -2.77 -0.76; Si -1.52 -3.04 -2.15; Si 2.81 2.37 -1.73; Si -1.52 2.09 -3.14; Si -3.26 -2.24 1.67; Mo 1.34 -0.73 -4.07; Mo 0.65 -4.17 -1.27; Mo 0.63 3.50 -2.64; Mo 4.11 0.22 1.68; Si -0.15 2.63 3.63; Mo 2.03 4.00 0.12; Si -2.29 -1.32 3.66; Mo -2.24 -3.92 0.13; Mo -4.37 -0.20 -1.26; Mo -0.89 4.17 1.65; Si -3.30 2.99 1.78; Si 3.91 -2.27 1.68; Si -2.32 1.20 4.10; Si 3.49 0.66 -3.57; Si 1.34 -3.32 -3.58; Si 3.50 -1.88 -3.15; Si -0.81 -2.13 -4.53; Si -0.81 0.41 -5.00; Si 1.35 1.85 -4.55; Si 4.89 1.20 -0.76; Si 4.92 -1.34 -0.30; Si -3.67 0.66 -3.56; Si 3.84 2.99 1.72; Si -3.66 -1.87 -3.14; Si -4.36 2.38 -1.73; Si -5.09 1.43 0.46; Si 0.61 -1.60 5.08; Mo 2.74 -0.20 4.61; Mo 2.00 4.02 3.25; Mo -2.32 -3.93 3.25; Si 0.58 0.93 5.50; Si 2.70 -2.78 4.11; Si 2.77 4.90 -2.16; Si -5.14 1.43 2.91; Mo -1.56 -0.46 5.99; Mo 0.59 -4.17 4.59; Si 4.87 -1.33 3.68; Si 2.75 2.38 5.10; Mo 3.49 3.24 -4.07; Mo -0.81 -4.70 -4.07; Mo -0.81 2.99 -5.46; Mo -2.95 -0.99 -5.46; Mo -3.66 -4.44 -2.64; Mo -4.43 -0.20 4.63; Si 4.84 1.20 4.12; Si -1.57 -3.04 5.52; Si 2.05 0.16 -6.39; Si 2.06 -2.38 -5.97; Si 1.34 4.38 -5.00; Si -2.96 -3.57 -5.00; Si -2.95 1.59 -5.96; Mo 4.20 -0.99 -5.46; Mo 0.58 3.51 6.00; Si -1.55 2.10 6.49; Mo -0.10 -1.25 -6.89; Si -4.41 2.38 5.10; Si -0.10 -3.82 -6.39; Si 4.21 1.59 -5.96; Si -0.09 1.33 -7.37; Mo 1.30 -0.73 7.42; Si 3.46 -1.87 6.50; Si -5.82 1.85 -4.53; Mo 2.05 2.72 -6.89; Si -3.70 -1.87 6.50; Si 3.44 0.67 6.92; Si 1.30 -3.31 6.92; Si 2.72 4.91 5.53; Si -3.71 0.67 6.93; Si -2.27 -0.12 -7.79; Si -2.24 -2.65 -7.37; Si -5.11 0.16 -6.39; Si 1.31 1.85 7.88; Si -0.84 -2.12 7.88; Mo -3.71 -4.43 6.01; Si -0.84 0.41 8.35; Si -0.13 3.86 -7.80; Mo 3.45 3.25 7.43; Mo -0.84 -4.70 7.42; Mo 2.75 -1.51 -8.27; Mo -2.26 2.46 -8.27; Mo -2.25 -5.23 -6.89; Si 4.89 -0.12 -7.79; Si 0.62 -0.38 -9.23; Si 0.65 -2.91 -8.78; Si 2.80 1.06 -8.78; Si 2.06 5.30 -7.37; Mo -0.84 2.99 8.81; Mo -2.98 -0.98 8.81; Mo -4.41 -1.51 -8.27; Si 1.31 4.38 8.35; Si -2.99 -3.56 8.35; Mo 4.18 -0.98 8.82; Si 2.04 -2.38 9.31; Si -4.37 1.06 -8.77; Si -2.97 1.60 9.31; Mo 0.62 2.22 -9.66; Mo -1.53 -1.75 -9.66; Si 2.02 0.16 9.74; Si -5.85 1.85 7.89; Si -1.57 0.83 -9.99; Si 2.76 3.59 -9.23; Mo -0.12 -1.25 10.24; Si -1.53 -4.35 -9.23; Si 4.18 1.60 9.31; Si -0.12 -3.81 9.74; Mo 2.03 2.72 10.24; Si -0.11 1.33 10.72; Si -5.14 0.16 9.74; Si 0.58 4.81 -9.99; Si -3.71 -3.14 -9.99; Si -2.26 -2.64 10.72; Mo 5.63 -1.75 -9.66; Si 1.59 0.55 -11.22; Si -2.29 -0.12 11.14; Mo 1.40 -1.94 -11.22; Mo -2.26 -5.22 10.24; Si -3.36 -0.73 -11.22; Si -1.21 3.24 -11.22; Si -0.56 -3.42 -11.22; Si -0.14 3.86 11.14; Si 3.80 -0.73 -11.22; Mo 3.55 2.03 -11.22; Mo -3.61 2.03 -11.22; Mo 2.74 -1.51 11.62; Mo -2.27 2.46 11.62; Si 2.04 5.30 10.72; Si 4.87 -0.12 11.15; Si 0.64 -2.91 12.12; Si 2.78 1.06 12.12; Mo -4.42 -1.51 11.62; Si -5.57 0.55 -11.22; Si -1.57 0.83 -12.45; Si 0.62 -0.38 12.58; Si -4.37 1.06 12.12; Mo 0.62 2.22 -12.78; Mo -1.53 -1.75 -12.78; Si 0.58 4.81 -12.45; Si -3.71 -3.14 -12.45; Si 2.76 3.59 12.58; Si -1.53 -4.35 12.58; Mo 5.63 -1.75 -12.78"}, "run_times": ["relaxations with the learned potential PET-MAD, which propose the guest's sites, 3 runs (81 to 162 atoms): 60 to 182 s each on 16 vCPUs (AMD EPYC, Intel Xeon).", "r²SCAN relaxation, 12 runs (81 to 162 atoms): 51 to 365 s each on 8 vCPUs (AMD EPYC).", "r²SCAN single point, with a search for lower electronic states, in the DFT code, 4 runs (81 atoms): 231 to 427 s each on 8 vCPUs (AMD EPYC).", "PBEsol stresses of the perfect crystal, for its lattice, in the DFT code (3 atoms): 20 s on 16 vCPUs (AMD EPYC).", "PBEsol single point, with a search for lower electronic states, in the DFT code, 4 runs (81 atoms): 150 to 250 s each on 8 vCPUs (AMD EPYC, Intel Xeon).", "RPBE stresses of the perfect crystal, for its lattice, in the DFT code (3 atoms): 19 s on 16 vCPUs (AMD EPYC).", "RPBE single point, with a search for lower electronic states, in the DFT code, 4 runs (81 atoms): 97 to 257 s each on 8 vCPUs (AMD EPYC, Intel Xeon).", "r²SCAN single point, with a search for lower electronic states, in the DFT code, 2 runs (162 atoms): 27 to 47 s each on one H200.", "r²SCAN single point, with a search for lower electronic states, in the DFT code, 4 runs (162 atoms): 470 to 1,134 s each on 16 vCPUs (AMD EPYC, Intel Xeon).", "PBEsol single point, with a search for lower electronic states, in the DFT code, 4 runs (162 atoms): 451 to 744 s each on 16 vCPUs (Intel Xeon).", "RPBE single point, with a search for lower electronic states, in the DFT code, 4 runs (162 atoms): 356 to 1,056 s each on 16 vCPUs (Intel Xeon).", "rev-vdW-DF2 stresses of the perfect crystal, for its lattice, in the DFT code (3 atoms): 36 s on 16 vCPUs (Intel Xeon).", "rev-vdW-DF2 single point, with a search for lower electronic states, in the DFT code, 2 runs (81 atoms): 118 to 126 s each on 8 vCPUs (AMD EPYC).", "r²SCAN relaxation (432 atoms): 15 s on one H100.", "r²SCAN single point, with a search for lower electronic states, in the DFT code, 2 runs (432 atoms): 69 to 109 s each on one H100.", "PBEsol single point, with a search for lower electronic states, in the DFT code, 2 runs (432 atoms): 30 to 31 s each on one H100.", "RPBE single point, with a search for lower electronic states, in the DFT code, 2 runs (432 atoms): 33 s each on one H100.", "rev-vdW-DF2 single point, with a search for lower electronic states, in the DFT code, 2 runs (432 atoms): 35 to 38 s each on one H100."]}